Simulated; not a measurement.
{"formula": "SrPd2Bi", "space_group": "Pna2_1", "property": "electric field gradients and quadrupole couplings", "method": {"name": "r²SCAN", "program": "our DFT code", "known_error": "In our tests on 74 crystals, 83 quadrupole couplings of various elements lay typically 10% from the measured ones, and within 25% four times in five, though small ones can be far off."}, "notes": ["The gradients are for atoms at rest. Vzz is the tensor's principal value of largest size. A coupling is the size of eQVzz/h, for the isotope's tabulated quadrupole moment Q (Stone, IAEA, INDC(NDS)-0833, 2021, and for Bi arXiv:2503.19488). A site's number counts its element's sites in the structure's order. The gradients are calculated with harder PAW data than usual, which can change the gradients at elements other than Bi by about a tenth.", "Spin–orbit coupling is left out, which can move the gradients at and beside Bi. In our tests it moved some heavy elements' by next to nothing, and Bi's in Bi₂Se₃ by over half."], "caution": "Some of these results are doubtful; see the notes after them.", "structure": {"cell": {"a": 7.822, "b": 6.532, "c": 7.378}, "sites": [["Sr", "4a", -0.0101, 0.1506, 0], ["Pd", "4a", 0.1435, 0.6419, 0.1401], ["Pd", "4a", 0.1806, 0.5155, 0.7588], ["Bi", "4a", 0.1439, 0.3491, 0.411]], "relaxed_in": "r²SCAN", "starting_structure": "a guess, made by putting other elements into another crystal's structure, and relaxing or resizing it with learned potentials"}, "values": {"sites": {"Sr": {"Vzz_1e21_V_per_m2": 3.59, "asymmetry": 0.56, "isotope": "87Sr", "quadrupole_coupling_size_MHz": 26.5, "highest_NQR_line_MHz": 4.29}, "Pd1": {"Vzz_1e21_V_per_m2": 4.45, "asymmetry": 0.7, "isotope": "105Pd", "quadrupole_coupling_size_MHz": 71.0, "highest_NQR_line_MHz": 19.7}, "Pd2": {"Vzz_1e21_V_per_m2": 9.09, "asymmetry": 0.56, "isotope": "105Pd", "quadrupole_coupling_size_MHz": 145, "highest_NQR_line_MHz": 41.3}, "Bi": {"Vzz_1e21_V_per_m2": 31.5, "asymmetry": 0.49, "Vzz_axis": "at 58° to its shortest bond (to Pd)", "isotope": "209Bi", "quadrupole_coupling_size_MHz": 321, "highest_NQR_line_MHz": 52.4}}}, "ground_state": {"method": "r²SCAN", "program": "our DFT code", "energy_above_hull_meV_per_atom": 0, "magnetic_order": "none"}, "notes_on_the_results": {"notes": ["By Löwdin's projections, Bi's p orbital along the axis of Vzz holds 1.08 electrons, and the two across it 1.21 each on average. These counts move charge from anions to cations, so they compare only between sites with like neighbours, and to about 0.03 electron. In our tests an imbalance of under 0.2 electron followed the gradient poorly.", "The gradient at Pd1 and Pd2 is what is left of large parts that cancel. In our repeats of gradients over 0.3 × 10²¹ V/m² that passed our other checks, our DFT code's and VASP's sizes differed by over a quarter at 3 of 36 sites of Pd and 12 of 55 of Pt.", "At Sr, Pd1 and Pd2, a coarser mesh of k-points may change the gradient by up to a quarter, or by 0.04 × 10²¹ V/m² where it is small.", "The remaining notes are on the crystal's structure and ground state.", "Learned potentials relaxed some other structures of this formula and put them higher, and DFT didn't calculate them, so one may still be lower."]}, "run_times": {"this_property": ["Our DFT code, r²SCAN single point with electric field gradients, 2 runs (16 atoms, 800 eV cutoff): 2.1 min (240 k-points) and 3.8 min (504 k-points) on 16 vCPUs (Intel Xeon).", "Our DFT code, r²SCAN single point (16 atoms, 240 k-points): 46 s on 16 vCPUs (Intel Xeon).", "Together these used 1.8 vCPU-hours."]}}